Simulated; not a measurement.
{"formula": "TlCeCoF6", "space_group": "P-31c", "property": "magnetocrystalline anisotropy and orbital moments", "method": {"name": "r²SCAN with spin–orbit coupling, by second variation with a local stand-in for r²SCAN's exchange–correlation kernel in the spins' response", "program": "dft", "known_error": "Our tests hardly cover such a crystal, and so don't give its error."}, "notes": ["These values belong to the calculated collinear order, which may well not be the real one, and another order would have others.", "The finest k-mesh has 1,568 points, with 187 empty bands and a smearing of 0.1 eV.", "The remaining notes are on the crystal's structure and ground state.", "In our tests on five chlorides and bromides, the gap in r²SCAN with a U was up to 1.5 eV too narrow. We have tested no fluoride, whose gap may be several eV too narrow.", "r²SCAN+U can choose the wrong magnetic order, or give one to a crystal that really has none."], "caution": "Some of these results are doubtful; see the notes after them.", "structure": {"cell": {"a": 5.938, "c": 11.232}, "sites": [["Tl", "2b", 0, 0, 0], ["Ce", "2c", "1/3", "2/3", 0.25], ["Co", "2d", "2/3", "1/3", 0.25], ["F", "12i", 0.0322, 0.3875, 0.6506]], "relaxed_in": "r²SCAN+U (U = 1 eV on Ce and 2.3 eV on Co)", "starting_structure": "a calculated one from the Alexandria database"}, "values": {"anisotropy_constant_MJ_per_m3": null}, "ground_state": {"method": "r²SCAN+U", "program": "dft", "energy_above_hull_meV_per_atom": 138, "magnetic_order": "ferromagnetic", "kind_of_order_is_decided_in_this_method": false}, "notes_on_the_results": {"notes": ["None of the figures below is given as a value, since r²SCAN loses the gap that the crystal has in its ground state.", "Spin–orbit coupling is added to the collinear state by second variation. In r²SCAN the spin moments within atomic spheres are Ce 0.92, Co 2.61, F 0.03 μB. This calculation leaves out the U, so its moments and gap differ from the ground state's. The net spin moment gives μ₀M = 0.27 T. The magnetic atoms are taken to be those of Ce and Co.", "The easy axis comes out as c. Spins at right angles to it, along [1 −1 0], cost 1.18 meV per magnetic atom more, so K = 2.20 MJ/m³, to within about 3.71 from the k-points and their smearing.", "Orbital moments within atomic spheres, in second variation, with the spins along c and then along [1 −1 0], and positive where parallel to the atom's spin: Ce −0.112 and −0.365; Co 0.086 and 0.093 μB.", "The remaining notes are on the crystal's structure and ground state.", "The magnetic order is undecided, since the lowest states are too close to rank with confidence."]}, "run_times": {"this_property": ["r²SCAN single point with force-theorem magnetic anisotropy (18 atoms, 32 k-points, spin-polarised): 7.9 min on 4 vCPUs (Intel Xeon).", "r²SCAN single point with force-theorem magnetic anisotropy, 2 runs (18 atoms, 196 k-points, spin-polarised): 6.7 min and 8.2 min (1,568-point k-mesh for the non-self-consistent bands) on 16 vCPUs (Intel Xeon).", "pymatgen, Ewald sums of magnetic dipoles: 1 s on 4 vCPUs (AMD EPYC).", "Together these used 4.5 vCPU-hours."]}}